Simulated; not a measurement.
{"material": "amorphous Ge₁O₁.₇₁N₀.₁₉ on GaN", "family": "amorphous insulators on GaN and silicon carbide", "design": {"channel": "GaN", "host": "Ge", "guest": null, "share": 0.5, "nitrogen": 0.1}, "what": "one periodic stack of amorphous Ge₁O₁.₇₁N₀.₁₉ and GaN(0001), with two interfaces", "formula": "Ga120Ge42H18N128O81", "method": "Quenched from the melt with the learned potential PET-MAD, and partly relaxed in r²SCAN with the channel's inner planes held. The barriers use this stack's line-up, HSE06 edges for the channel, and dielectric-dependent PBE0 edges for the vibrating glass. The channel is two mirrored halves, whose backs are capped with hydrogen and face each other across a gap.", "check_against_measurements": {"summary": "Barriers for holes were compared with 18 photoemission values from three groups, mostly of simple oxides on GaN. A change of insulator within one group's values was 0.63 eV off, against 1.03 eV for predicting no change, but among the metal oxides alone it was hardly better than predicting no change. Barriers for electrons failed the same check (1.6 eV off, no better than no change), and oxynitrides, the interface's own dipole and the other properties are unchecked.", "properties": {"barrier for holes": {"bar": "missed, with an error in a change of 0.63 eV, where 0.5 was allowed and predicting no change gives 1.03", "least_change_taken_as_resolved": "0.65 eV"}}, "failed": {"barrier for electrons": "an error in a change of 1.63 eV, against a bar of 0.50 and 1.60 for predicting no change"}}, "known_limit": "Against 12 measured cases on GaN and SiC, ten of this method's conduction edges were within about 0.8 eV, as often high as low. MgO's was about 3 eV too low, and that of an oxide of Al and Ti 1.5 eV too high. So a change in the barrier for electrons between insulators was no better than predicting none.", "caveats": ["By our own rule, a cell is partly crystallised if its cations' strongest Bragg peak is over half a perfect crystal's. Glassy ones have 0.15 to 0.4 of it, and some lie between.", "The hybrid's gaps of these glasses can miss those of real films by about 2 eV either way. Silica's is 9.9 eV against a measured 8.9 (Afanas'ev and Stesmans, 2000), and MgO's barriers on GaN are 2.3 eV for holes and 0.1 for electrons, against a measured 1.2 and 2.8 (Supardan and colleagues, 2019)."], "quench_ps": 14.4, "partly_crystallised": false, "strongest_bragg_peak_of_the_cations": 0.279, "barriers_ev": {"electrons": -0.044, "holes": 2.731}, "r2scan_gap_at_one_k_point_ev": 1.316, "largest_force_left_ev_angstrom": 1.606, "structure_from_learned_potential": {"lattice_angstrom": [[9.567, 5.524, 0.0], [-9.567, 5.524, 0.0], [0.0, 0.0, 49.607]], "sites_fractional": [["Ga", 0.9973, 0.4995, 0.5634], ["Ga", 0.1632, 0.8311, 0.5668], ["Ga", 0.9938, 0.0028, 0.5672], ["Ga", 0.1648, 0.3335, 0.566], ["Ga", 0.3292, 0.6668, 0.5648], ["Ga", 0.331, 0.166, 0.5684], ["Ga", 0.4998, 0.4973, 0.5654], ["Ga", 0.6586, 0.8267, 0.5645], ["Ga", 0.5017, 0.9988, 0.5667], ["Ga", 0.6623, 0.3295, 0.5635], ["Ga", 0.8207, 0.6551, 0.5688], ["Ga", 0.829, 0.166, 0.5636], ["N", 0.165, 0.6684, 0.5516], ["N", 0.3334, 0.9997, 0.5542], ["N", 0.1638, 0.1651, 0.5535], ["N", 0.3322, 0.4994, 0.5522], ["N", 0.4953, 0.8323, 0.5518], ["N", 0.4941, 0.3288, 0.5522], ["N", 0.6647, 0.6634, 0.5521], ["N", 0.8271, 0.9972, 0.5525], ["N", 0.6637, 0.163, 0.5511], ["N", 0.8286, 0.4978, 0.5518], ["N", 0.9916, 0.8302, 0.5558], ["N", 0.998, 0.3313, 0.5522], ["Ga", 0.1674, 0.6678, 0.5131], ["Ga", 0.3339, 0.0005, 0.5146], ["Ga", 0.167, 0.1666, 0.5142], ["Ga", 0.3336, 0.5001, 0.5135], ["Ga", 0.4993, 0.8336, 0.5132], ["Ga", 0.4982, 0.3323, 0.5135], ["Ga", 0.6668, 0.6658, 0.5135], ["Ga", 0.8328, 0.9994, 0.5134], ["Ga", 0.6658, 0.1656, 0.5127], ["Ga", 0.8325, 0.5004, 0.5132], ["Ga", 0.9982, 0.8324, 0.515], ["Ga", 0.0005, 0.3333, 0.5131], ["N", 0.0, 0.5, 0.5003], ["N", 0.1667, 0.8333, 0.5003], ["N", 0.0, 0.0, 0.5003], ["N", 0.1667, 0.3333, 0.5003], ["N", 0.3333, 0.6667, 0.5003], ["N", 0.3333, 0.1667, 0.5003], ["N", 0.5, 0.5, 0.5003], ["N", 0.6667, 0.8333, 0.5003], ["N", 0.5, 0.0, 0.5003], ["N", 0.6667, 0.3333, 0.5003], ["N", 0.8333, 0.6667, 0.5003], ["N", 0.8333, 0.1667, 0.5003], ["Ga", 0.0, 0.5, 0.4609], ["Ga", 0.1667, 0.8333, 0.4609], ["Ga", 0.0, 0.0, 0.4609], ["Ga", 0.1667, 0.3333, 0.4609], ["Ga", 0.3333, 0.6667, 0.4609], ["Ga", 0.3333, 0.1667, 0.4609], ["Ga", 0.5, 0.5, 0.4609], ["Ga", 0.6667, 0.8333, 0.4609], ["Ga", 0.5, 0.0, 0.4609], ["Ga", 0.6667, 0.3333, 0.4609], ["Ga", 0.8333, 0.6667, 0.4609], ["Ga", 0.8333, 0.1667, 0.4609], ["N", 0.1667, 0.6667, 0.448], ["N", 0.3333, 1.0, 0.448], ["N", 0.1667, 0.1667, 0.448], ["N", 0.3333, 0.5, 0.448], ["N", 0.5, 0.8333, 0.448], ["N", 0.5, 0.3333, 0.448], ["N", 0.6667, 0.6667, 0.448], ["N", 0.8333, 1.0, 0.448], ["N", 0.6667, 0.1667, 0.448], ["N", 0.8333, 0.5, 0.448], ["N", 0.0, 0.8333, 0.448], ["N", 1.0, 0.3333, 0.448], ["Ga", 0.1667, 0.6667, 0.4085], ["Ga", 0.3333, 1.0, 0.4085], ["Ga", 0.1667, 0.1667, 0.4085], ["Ga", 0.3333, 0.5, 0.4085], ["Ga", 0.5, 0.8333, 0.4085], ["Ga", 0.5, 0.3333, 0.4085], ["Ga", 0.6667, 0.6667, 0.4085], ["Ga", 0.8333, 1.0, 0.4085], ["Ga", 0.6667, 0.1667, 0.4085], ["Ga", 0.8333, 0.5, 0.4085], ["Ga", 0.0, 0.8333, 0.4085], ["Ga", 1.0, 0.3333, 0.4085], ["N", 0.0, 0.5, 0.3956], ["N", 0.1667, 0.8333, 0.3956], ["N", 0.0, 0.0, 0.3956], ["N", 0.1667, 0.3333, 0.3956], ["N", 0.3333, 0.6667, 0.3956], ["N", 0.3333, 0.1667, 0.3956], ["N", 0.5, 0.5, 0.3956], ["N", 0.6667, 0.8333, 0.3956], ["N", 0.5, 0.0, 0.3956], ["N", 0.6667, 0.3333, 0.3956], ["N", 0.8333, 0.6667, 0.3956], ["N", 0.8333, 0.1667, 0.3956], ["Ga", 0.0, 0.5, 0.3562], ["Ga", 0.1667, 0.8333, 0.3562], ["Ga", 0.0, 0.0, 0.3562], ["Ga", 0.1667, 0.3333, 0.3562], ["Ga", 0.3333, 0.6667, 0.3562], ["Ga", 0.3333, 0.1667, 0.3562], ["Ga", 0.5, 0.5, 0.3562], ["Ga", 0.6667, 0.8333, 0.3562], ["Ga", 0.5, 0.0, 0.3562], ["Ga", 0.6667, 0.3333, 0.3562], ["Ga", 0.8333, 0.6667, 0.3562], ["Ga", 0.8333, 0.1667, 0.3562], ["N", 0.1667, 0.6667, 0.3433], ["N", 0.3333, 1.0, 0.3433], ["N", 0.1667, 0.1667, 0.3433], ["N", 0.3333, 0.5, 0.3433], ["N", 0.5, 0.8333, 0.3433], ["N", 0.5, 0.3333, 0.3433], ["N", 0.6667, 0.6667, 0.3433], ["N", 0.8333, 1.0, 0.3433], ["N", 0.6667, 0.1667, 0.3433], ["N", 0.8333, 0.5, 0.3433], ["N", 0.0, 0.8333, 0.3433], ["N", 1.0, 0.3333, 0.3433], ["H", 0.3333, 1.0, 0.3227], ["H", 0.1667, 0.1667, 0.3227], ["H", 0.3333, 0.5, 0.3227], ["H", 0.5, 0.8333, 0.3227], ["H", 0.6667, 0.6667, 0.3227], ["H", 0.6667, 0.1667, 0.3227], ["H", 0.8333, 0.5, 0.3227], ["H", 0.0, 0.8333, 0.3227], ["H", 1.0, 0.3333, 0.3227], ["Ga", 0.0041, 0.4973, 0.0007], ["Ga", 0.1721, 0.8356, 0.0025], ["Ga", 0.0087, 0.0091, 0.9966], ["Ga", 0.1734, 0.3373, 0.0009], ["Ga", 0.3419, 0.6692, 0.0001], ["Ga", 0.3385, 0.1731, 0.0008], ["Ga", 0.5053, 0.501, 0.9981], ["Ga", 0.6728, 0.8332, 0.0001], ["Ga", 0.5029, 0.0035, 0.9985], ["Ga", 0.671, 0.3405, 0.9975], ["Ga", 0.8435, 0.6696, 0.0013], ["Ga", 0.8332, 0.1623, 0.9999], ["N", 0.1707, 0.6655, 0.0131], ["N", 0.3369, 0.0033, 0.0133], ["N", 0.1704, 0.1704, 0.0135], ["N", 0.3419, 0.504, 0.0133], ["N", 0.5074, 0.8394, 0.0128], ["N", 0.5063, 0.3374, 0.013], ["N", 0.6731, 0.6656, 0.0129], ["N", 0.8406, 0.0003, 0.0131], ["N", 0.6689, 0.1715, 0.0115], ["N", 0.8403, 0.5, 0.0135], ["N", 0.008, 0.8433, 0.0128], ["N", 0.0016, 0.3319, 0.0128], ["Ga", 0.1671, 0.6659, 0.0524], ["Ga", 0.3346, 0.0011, 0.0523], ["Ga", 0.1663, 0.1662, 0.0521], ["Ga", 0.3353, 0.5006, 0.0521], ["Ga", 0.5016, 0.8349, 0.0518], ["Ga", 0.5016, 0.3346, 0.0518], ["Ga", 0.6669, 0.666, 0.0519], ["Ga", 0.8351, 1.0, 0.0518], ["Ga", 0.6668, 0.1679, 0.0511], ["Ga", 0.8336, 0.4991, 0.0522], ["Ga", 0.0008, 0.836, 0.052], ["Ga", 0.9999, 0.3328, 0.0521], ["N", 0.0, 0.5, 0.0653], ["N", 0.1667, 0.8333, 0.0653], ["N", 0.0, 0.0, 0.0653], ["N", 0.1667, 0.3333, 0.0653], ["N", 0.3333, 0.6667, 0.0653], ["N", 0.3333, 0.1667, 0.0653], ["N", 0.5, 0.5, 0.0653], ["N", 0.6667, 0.8333, 0.0653], ["N", 0.5, 0.0, 0.0653], ["N", 0.6667, 0.3333, 0.0653], ["N", 0.8333, 0.6667, 0.0653], ["N", 0.8333, 0.1667, 0.0653], ["Ga", 0.0, 0.5, 0.1047], ["Ga", 0.1667, 0.8333, 0.1047], ["Ga", 0.0, 0.0, 0.1047], ["Ga", 0.1667, 0.3333, 0.1047], ["Ga", 0.3333, 0.6667, 0.1047], ["Ga", 0.3333, 0.1667, 0.1047], ["Ga", 0.5, 0.5, 0.1047], ["Ga", 0.6667, 0.8333, 0.1047], ["Ga", 0.5, 0.0, 0.1047], ["Ga", 0.6667, 0.3333, 0.1047], ["Ga", 0.8333, 0.6667, 0.1047], ["Ga", 0.8333, 0.1667, 0.1047], ["N", 0.1667, 0.6667, 0.1176], ["N", 0.3333, 1.0, 0.1176], ["N", 0.1667, 0.1667, 0.1176], ["N", 0.3333, 0.5, 0.1176], ["N", 0.5, 0.8333, 0.1176], ["N", 0.5, 0.3333, 0.1176], ["N", 0.6667, 0.6667, 0.1176], ["N", 0.8333, 1.0, 0.1176], ["N", 0.6667, 0.1667, 0.1176], ["N", 0.8333, 0.5, 0.1176], ["N", 0.0, 0.8333, 0.1176], ["N", 1.0, 0.3333, 0.1176], ["Ga", 0.1667, 0.6667, 0.1571], ["Ga", 0.3333, 1.0, 0.1571], ["Ga", 0.1667, 0.1667, 0.1571], ["Ga", 0.3333, 0.5, 0.1571], ["Ga", 0.5, 0.8333, 0.1571], ["Ga", 0.5, 0.3333, 0.1571], ["Ga", 0.6667, 0.6667, 0.1571], ["Ga", 0.8333, 1.0, 0.1571], ["Ga", 0.6667, 0.1667, 0.1571], ["Ga", 0.8333, 0.5, 0.1571], ["Ga", 0.0, 0.8333, 0.1571], ["Ga", 1.0, 0.3333, 0.1571], ["N", 0.0, 0.5, 0.17], ["N", 0.1667, 0.8333, 0.17], ["N", 0.0, 0.0, 0.17], ["N", 0.1667, 0.3333, 0.17], ["N", 0.3333, 0.6667, 0.17], ["N", 0.3333, 0.1667, 0.17], ["N", 0.5, 0.5, 0.17], ["N", 0.6667, 0.8333, 0.17], ["N", 0.5, 0.0, 0.17], ["N", 0.6667, 0.3333, 0.17], ["N", 0.8333, 0.6667, 0.17], ["N", 0.8333, 0.1667, 0.17], ["Ga", 0.0, 0.5, 0.2094], ["Ga", 0.1667, 0.8333, 0.2094], ["Ga", 0.0, 0.0, 0.2094], ["Ga", 0.1667, 0.3333, 0.2094], ["Ga", 0.3333, 0.6667, 0.2094], ["Ga", 0.3333, 0.1667, 0.2094], ["Ga", 0.5, 0.5, 0.2094], ["Ga", 0.6667, 0.8333, 0.2094], ["Ga", 0.5, 0.0, 0.2094], ["Ga", 0.6667, 0.3333, 0.2094], ["Ga", 0.8333, 0.6667, 0.2094], ["Ga", 0.8333, 0.1667, 0.2094], ["N", 0.1667, 0.6667, 0.2223], ["N", 0.3333, 1.0, 0.2223], ["N", 0.1667, 0.1667, 0.2223], ["N", 0.3333, 0.5, 0.2223], ["N", 0.5, 0.8333, 0.2223], ["N", 0.5, 0.3333, 0.2223], ["N", 0.6667, 0.6667, 0.2223], ["N", 0.8333, 1.0, 0.2223], ["N", 0.6667, 0.1667, 0.2223], ["N", 0.8333, 0.5, 0.2223], ["N", 0.0, 0.8333, 0.2223], ["N", 1.0, 0.3333, 0.2223], ["H", 0.3333, 1.0, 0.2429], ["H", 0.1667, 0.1667, 0.2429], ["H", 0.3333, 0.5, 0.2429], ["H", 0.5, 0.8333, 0.2429], ["H", 0.6667, 0.6667, 0.2429], ["H", 0.6667, 0.1667, 0.2429], ["H", 0.8333, 0.5, 0.2429], ["H", 0.0, 0.8333, 0.2429], ["H", 1.0, 0.3333, 0.2429], ["O", 0.2545, 0.2187, 0.7218], ["O", 0.6523, 0.8328, 0.7616], ["O", 0.7755, 0.6082, 0.688], ["O", 0.2267, 0.5356, 0.918], ["Ge", 0.6965, 0.7888, 0.9316], ["O", 0.0116, 0.5385, 0.5983], ["O", 0.4029, 0.7636, 0.7391], ["O", 0.1509, 0.2954, 0.7682], ["N", 0.1614, 0.3823, 0.6927], ["O", 0.5925, 0.7037, 0.8195], ["O", 0.9264, 0.3136, 0.877], ["Ge", 0.9923, 0.2251, 0.8566], ["Ge", 0.2951, 0.6758, 0.6553], ["O", 0.2395, 0.2379, 0.9129], ["Ge", 0.1464, 0.3587, 0.656], ["N", 0.2644, 0.676, 0.692], ["Ge", 0.2527, 0.2089, 0.8787], ["Ge", 0.4115, 0.1382, 0.7775], ["O", 0.0628, 0.7814, 0.7038], ["Ge", 0.9107, 0.0915, 0.9421], ["O", 0.3915, 0.6045, 0.7832], ["Ge", 0.3431, 0.5098, 0.6123], ["O", 0.5092, 0.0948, 0.7556], ["O", 0.9286, 0.2816, 0.8282], ["Ge", 0.8766, 0.6755, 0.9016], ["O", 0.8247, 0.3586, 0.6404], ["O", 0.9465, 0.6243, 0.7896], ["O", 0.9702, 0.6659, 0.6443], ["N", 0.0319, 0.8628, 0.8243], ["O", 0.7732, 0.6025, 0.8301], ["O", 0.774, 0.5973, 0.6043], ["O", 0.5852, 0.5377, 0.8698], ["O", 0.9871, 0.0492, 0.6028], ["O", 0.9213, 0.0415, 0.8571], ["N", 0.0394, 0.0529, 0.9581], ["O", 0.5566, 0.3617, 0.9139], ["O", 0.6031, 0.3948, 0.6487], ["Ge", 0.3751, 0.6898, 0.93], ["Ge", 0.6324, 0.4121, 0.8819], ["O", 0.0347, 0.5104, 0.96], ["O", 0.8136, 0.9579, 0.9181], ["Ge", 0.621, 0.6143, 0.6846], ["O", 0.9961, 0.0748, 0.8009], ["O", 0.9866, 0.5574, 0.8417], ["Ge", 0.5783, 0.8322, 0.7296], ["N", 0.74, 0.6524, 0.9244], ["O", 0.3433, 0.9717, 0.7097], ["O", 0.6224, 0.746, 0.7051], ["O", 0.1792, 0.371, 0.6024], ["Ge", 0.6294, 0.4779, 0.942], ["Ge", 0.0031, 0.9386, 0.8557], ["O", 0.37, 0.6929, 0.9645], ["O", 0.7118, 0.8373, 0.965], ["O", 0.3621, 0.1308, 0.6626], ["O", 0.8188, 0.1395, 0.9639], ["Ge", 0.8454, 0.6655, 0.768], ["Ge", 0.8661, 0.3797, 0.8506], ["Ge", 0.2542, 0.1351, 0.6372], ["Ge", 0.1099, 0.4083, 0.94], ["Ge", 0.2125, 0.1295, 0.9416], ["Ge", 0.963, 0.5142, 0.631], ["Ge", 0.5148, 0.268, 0.8345], ["O", 0.9059, 0.7906, 0.8754], ["O", 0.9788, 0.2225, 0.649], ["O", 0.0352, 0.7044, 0.9164], ["Ge", 0.3159, 0.3835, 0.7071], ["O", 0.3115, 0.1462, 0.6046], ["O", 0.996, 0.2539, 0.9235], ["O", 0.4738, 0.4462, 0.6897], ["O", 0.6279, 0.2865, 0.5987], ["Ge", 0.5422, 0.2357, 0.6659], ["O", 0.8456, 0.5791, 0.7392], ["O", 0.3816, 0.5003, 0.7344], ["N", 0.6727, 0.3174, 0.854], ["O", 0.1684, 0.0331, 0.8698], ["O", 0.4659, 0.1341, 0.811], ["Ge", 0.2531, 0.2256, 0.7575], ["Ge", 0.9694, 0.2021, 0.7824], ["Ge", 0.9467, 0.6694, 0.8235], ["O", 0.4799, 0.0171, 0.9623], ["O", 0.344, 0.6631, 0.6018], ["Ge", 0.6062, 0.5691, 0.8352], ["O", 0.9339, 0.848, 0.7671], ["Ge", 0.3361, 0.9336, 0.9419], ["O", 0.668, 0.6, 0.7756], ["O", 0.5979, 0.1324, 0.6486], ["O", 0.1116, 0.5189, 0.6477], ["O", 0.4333, 0.2999, 0.7663], ["Ge", 0.5772, 0.688, 0.7839], ["O", 0.5579, 0.0035, 0.6026], ["O", 0.2438, 0.2756, 0.6496], ["O", 0.5315, 0.7216, 0.9162], ["O", 0.9571, 0.4894, 0.6987], ["O", 0.4682, 0.8058, 0.6489], ["N", 0.4811, 0.48, 0.6032], ["Ge", 0.2297, 0.8208, 0.6935], ["O", 0.7437, 0.9851, 0.6406], ["Ge", 0.5168, 0.0756, 0.7204], ["O", 0.3482, 0.8252, 0.9182], ["Ge", 0.5862, 0.8828, 0.6225], ["O", 0.6307, 0.6525, 0.65], ["Ge", 0.6976, 0.216, 0.6202], ["O", 0.1825, 0.8361, 0.603], ["O", 0.1751, 0.2918, 0.8606], ["Ge", 0.0324, 0.6678, 0.9502], ["O", 0.2432, 0.8254, 0.6561], ["O", 0.6962, 0.3952, 0.9622], ["O", 0.817, 0.5077, 0.8885], ["O", 0.347, 0.2032, 0.9649], ["O", 0.4225, 0.2522, 0.8662], ["Ge", 0.0536, 0.9584, 0.792], ["Ge", 0.6279, 0.5306, 0.6259], ["O", 0.8292, 0.1873, 0.6019], ["Ge", 0.9097, 0.6159, 0.7068], ["O", 0.6229, 0.9982, 0.7172], ["Ge", 0.8971, 0.0996, 0.6239], ["O", 0.1907, 0.3681, 0.9649], ["O", 0.1879, 0.813, 0.9644], ["O", 0.5216, 0.5165, 0.9614], ["O", 0.2544, 0.0108, 0.9254], ["O", 0.5002, 0.4046, 0.8196], ["O", 0.1415, 0.5294, 0.7421], ["O", 0.6409, 0.7975, 0.6005], ["N", 0.2191, 0.0574, 0.7738], ["O", 0.5826, 0.2281, 0.7005], ["Ge", 0.1117, 0.8258, 0.634], ["O", 0.1013, 0.9708, 0.6437], ["Ge", 0.3154, 0.5913, 0.7517], ["Ge", 0.123, 0.5126, 0.7063], ["O", 0.9033, 0.6772, 0.9668], ["O", 0.3277, 0.5278, 0.6482]]}, "structure_after_r2scan": {"lattice_angstrom": [[9.567, 5.524, 0.0], [-9.567, 5.524, 0.0], [0.0, 0.0, 49.607]], "sites_fractional": [["Ga", 0.9974, 0.5014, 0.563], ["Ga", 0.1626, 0.8309, 0.5668], ["Ga", 0.993, 0.0006, 0.5667], ["Ga", 0.1639, 0.3321, 0.5679], ["Ga", 0.3299, 0.6684, 0.5642], ["Ga", 0.3298, 0.1649, 0.5692], ["Ga", 0.5005, 0.4958, 0.565], ["Ga", 0.6591, 0.8265, 0.5643], ["Ga", 0.5018, 0.9985, 0.5665], ["Ga", 0.6616, 0.3285, 0.5634], ["Ga", 0.822, 0.6551, 0.5682], ["Ga", 0.829, 0.1656, 0.5632], ["N", 0.1661, 0.6697, 0.5515], ["N", 0.3333, 0.0004, 0.5546], ["N", 0.164, 0.1659, 0.5543], ["N", 0.3304, 0.4975, 0.5533], ["N", 0.496, 0.8326, 0.5517], ["N", 0.493, 0.3269, 0.5525], ["N", 0.6648, 0.6629, 0.5521], ["N", 0.8272, 0.9972, 0.5524], ["N", 0.6638, 0.1631, 0.5513], ["N", 0.8278, 0.4968, 0.5518], ["N", 0.9917, 0.8293, 0.5555], ["N", 0.0001, 0.3326, 0.5531], ["Ga", 0.1675, 0.6682, 0.5128], ["Ga", 0.3339, 0.0008, 0.5146], ["Ga", 0.1672, 0.1672, 0.5144], ["Ga", 0.3327, 0.4993, 0.5137], ["Ga", 0.4996, 0.8339, 0.513], ["Ga", 0.4981, 0.3319, 0.5134], ["Ga", 0.667, 0.666, 0.5133], ["Ga", 0.8327, 0.9992, 0.5132], ["Ga", 0.6657, 0.1657, 0.5126], ["Ga", 0.8323, 0.5003, 0.513], ["Ga", 0.9982, 0.8321, 0.5147], ["Ga", 0.0012, 0.3335, 0.5133], ["N", 0.0, 0.5, 0.5003], ["N", 0.1667, 0.8333, 0.5003], ["N", 0.0, 0.0, 0.5003], ["N", 0.1667, 0.3333, 0.5003], ["N", 0.3333, 0.6667, 0.5003], ["N", 0.3333, 0.1667, 0.5003], ["N", 0.5, 0.5, 0.5003], ["N", 0.6667, 0.8333, 0.5003], ["N", 0.5, 0.0, 0.5003], ["N", 0.6667, 0.3333, 0.5003], ["N", 0.8333, 0.6667, 0.5003], ["N", 0.8333, 0.1667, 0.5003], ["Ga", 0.0, 0.5, 0.4609], ["Ga", 0.1667, 0.8333, 0.4609], ["Ga", 0.0, 0.0, 0.4609], ["Ga", 0.1667, 0.3333, 0.4609], ["Ga", 0.3333, 0.6667, 0.4609], ["Ga", 0.3333, 0.1667, 0.4609], ["Ga", 0.5, 0.5, 0.4609], ["Ga", 0.6667, 0.8333, 0.4609], ["Ga", 0.5, 0.0, 0.4609], ["Ga", 0.6667, 0.3333, 0.4609], ["Ga", 0.8333, 0.6667, 0.4609], ["Ga", 0.8333, 0.1667, 0.4609], ["N", 0.1667, 0.6667, 0.448], ["N", 0.3333, 1.0, 0.448], ["N", 0.1667, 0.1667, 0.448], ["N", 0.3333, 0.5, 0.448], ["N", 0.5, 0.8333, 0.448], ["N", 0.5, 0.3333, 0.448], ["N", 0.6667, 0.6667, 0.448], ["N", 0.8333, 1.0, 0.448], ["N", 0.6667, 0.1667, 0.448], ["N", 0.8333, 0.5, 0.448], ["N", 0.0, 0.8333, 0.448], ["N", 1.0, 0.3333, 0.448], ["Ga", 0.1667, 0.6667, 0.4085], ["Ga", 0.3333, 1.0, 0.4085], ["Ga", 0.1667, 0.1667, 0.4085], ["Ga", 0.3333, 0.5, 0.4085], ["Ga", 0.5, 0.8333, 0.4085], ["Ga", 0.5, 0.3333, 0.4085], ["Ga", 0.6667, 0.6667, 0.4085], ["Ga", 0.8333, 1.0, 0.4085], ["Ga", 0.6667, 0.1667, 0.4085], ["Ga", 0.8333, 0.5, 0.4085], ["Ga", 0.0, 0.8333, 0.4085], ["Ga", 1.0, 0.3333, 0.4085], ["N", 0.0, 0.5, 0.3956], ["N", 0.1667, 0.8333, 0.3956], ["N", 0.0, 0.0, 0.3956], ["N", 0.1667, 0.3333, 0.3956], ["N", 0.3333, 0.6667, 0.3956], ["N", 0.3333, 0.1667, 0.3956], ["N", 0.5, 0.5, 0.3956], ["N", 0.6667, 0.8333, 0.3956], ["N", 0.5, 0.0, 0.3956], ["N", 0.6667, 0.3333, 0.3956], ["N", 0.8333, 0.6667, 0.3956], ["N", 0.8333, 0.1667, 0.3956], ["Ga", 0.0, 0.5, 0.3562], ["Ga", 0.1667, 0.8333, 0.3562], ["Ga", 0.0, 0.0, 0.3562], ["Ga", 0.1667, 0.3333, 0.3562], ["Ga", 0.3333, 0.6667, 0.3562], ["Ga", 0.3333, 0.1667, 0.3562], ["Ga", 0.5, 0.5, 0.3562], ["Ga", 0.6667, 0.8333, 0.3562], ["Ga", 0.5, 0.0, 0.3562], ["Ga", 0.6667, 0.3333, 0.3562], ["Ga", 0.8333, 0.6667, 0.3562], ["Ga", 0.8333, 0.1667, 0.3562], ["N", 0.1667, 0.6667, 0.3433], ["N", 0.3333, 1.0, 0.3433], ["N", 0.1667, 0.1667, 0.3433], ["N", 0.3333, 0.5, 0.3433], ["N", 0.5, 0.8333, 0.3433], ["N", 0.5, 0.3333, 0.3433], ["N", 0.6667, 0.6667, 0.3433], ["N", 0.8333, 1.0, 0.3433], ["N", 0.6667, 0.1667, 0.3433], ["N", 0.8333, 0.5, 0.3433], ["N", 0.0, 0.8333, 0.3433], ["N", 1.0, 0.3333, 0.3433], ["H", 0.3333, 1.0, 0.3227], ["H", 0.1667, 0.1667, 0.3227], ["H", 0.3333, 0.5, 0.3227], ["H", 0.5, 0.8333, 0.3227], ["H", 0.6667, 0.6667, 0.3227], ["H", 0.6667, 0.1667, 0.3227], ["H", 0.8333, 0.5, 0.3227], ["H", 0.0, 0.8333, 0.3227], ["H", 1.0, 0.3333, 0.3227], ["Ga", 0.0022, 0.4974, 0.0013], ["Ga", 0.1698, 0.8354, 0.0027], ["Ga", 0.0048, 0.0093, 0.997], ["Ga", 0.1705, 0.3376, 0.0009], ["Ga", 0.3395, 0.6697, 0.0003], ["Ga", 0.3356, 0.1732, 0.0011], ["Ga", 0.503, 0.5022, 0.9992], ["Ga", 0.6707, 0.8333, 0.0003], ["Ga", 0.4997, 0.0034, 0.9983], ["Ga", 0.6687, 0.3409, 0.9978], ["Ga", 0.8407, 0.6703, 0.0015], ["Ga", 0.8301, 0.1623, 0.0001], ["N", 0.1686, 0.6659, 0.0131], ["N", 0.3346, 0.0034, 0.0131], ["N", 0.1677, 0.1706, 0.0134], ["N", 0.3386, 0.504, 0.0131], ["N", 0.5052, 0.8393, 0.0123], ["N", 0.5041, 0.3375, 0.013], ["N", 0.6714, 0.6666, 0.0131], ["N", 0.8376, 0.0003, 0.013], ["N", 0.6658, 0.1713, 0.0113], ["N", 0.8381, 0.5005, 0.0132], ["N", 0.0056, 0.8427, 0.0126], ["N", 0.9991, 0.3316, 0.0128], ["Ga", 0.167, 0.666, 0.0526], ["Ga", 0.3344, 0.0012, 0.0524], ["Ga", 0.166, 0.1664, 0.0522], ["Ga", 0.3346, 0.5005, 0.0523], ["Ga", 0.5012, 0.8349, 0.0519], ["Ga", 0.5012, 0.3344, 0.052], ["Ga", 0.6668, 0.6663, 0.0522], ["Ga", 0.8347, 0.9999, 0.052], ["Ga", 0.6661, 0.1677, 0.0513], ["Ga", 0.8332, 0.4992, 0.0524], ["Ga", 0.0004, 0.8358, 0.0522], ["Ga", 0.9996, 0.3326, 0.0523], ["N", 0.0, 0.5, 0.0653], ["N", 0.1667, 0.8333, 0.0653], ["N", 0.0, 0.0, 0.0653], ["N", 0.1667, 0.3333, 0.0653], ["N", 0.3333, 0.6667, 0.0653], ["N", 0.3333, 0.1667, 0.0653], ["N", 0.5, 0.5, 0.0653], ["N", 0.6667, 0.8333, 0.0653], ["N", 0.5, 0.0, 0.0653], ["N", 0.6667, 0.3333, 0.0653], ["N", 0.8333, 0.6667, 0.0653], ["N", 0.8333, 0.1667, 0.0653], ["Ga", 0.0, 0.5, 0.1047], ["Ga", 0.1667, 0.8333, 0.1047], ["Ga", 0.0, 0.0, 0.1047], ["Ga", 0.1667, 0.3333, 0.1047], ["Ga", 0.3333, 0.6667, 0.1047], ["Ga", 0.3333, 0.1667, 0.1047], ["Ga", 0.5, 0.5, 0.1047], ["Ga", 0.6667, 0.8333, 0.1047], ["Ga", 0.5, 0.0, 0.1047], ["Ga", 0.6667, 0.3333, 0.1047], ["Ga", 0.8333, 0.6667, 0.1047], ["Ga", 0.8333, 0.1667, 0.1047], ["N", 0.1667, 0.6667, 0.1176], ["N", 0.3333, 1.0, 0.1176], ["N", 0.1667, 0.1667, 0.1176], ["N", 0.3333, 0.5, 0.1176], ["N", 0.5, 0.8333, 0.1176], ["N", 0.5, 0.3333, 0.1176], ["N", 0.6667, 0.6667, 0.1176], ["N", 0.8333, 1.0, 0.1176], ["N", 0.6667, 0.1667, 0.1176], ["N", 0.8333, 0.5, 0.1176], ["N", 0.0, 0.8333, 0.1176], ["N", 1.0, 0.3333, 0.1176], ["Ga", 0.1667, 0.6667, 0.1571], ["Ga", 0.3333, 1.0, 0.1571], ["Ga", 0.1667, 0.1667, 0.1571], ["Ga", 0.3333, 0.5, 0.1571], ["Ga", 0.5, 0.8333, 0.1571], ["Ga", 0.5, 0.3333, 0.1571], ["Ga", 0.6667, 0.6667, 0.1571], ["Ga", 0.8333, 1.0, 0.1571], ["Ga", 0.6667, 0.1667, 0.1571], ["Ga", 0.8333, 0.5, 0.1571], ["Ga", 0.0, 0.8333, 0.1571], ["Ga", 1.0, 0.3333, 0.1571], ["N", 0.0, 0.5, 0.17], ["N", 0.1667, 0.8333, 0.17], ["N", 0.0, 0.0, 0.17], ["N", 0.1667, 0.3333, 0.17], ["N", 0.3333, 0.6667, 0.17], ["N", 0.3333, 0.1667, 0.17], ["N", 0.5, 0.5, 0.17], ["N", 0.6667, 0.8333, 0.17], ["N", 0.5, 0.0, 0.17], ["N", 0.6667, 0.3333, 0.17], ["N", 0.8333, 0.6667, 0.17], ["N", 0.8333, 0.1667, 0.17], ["Ga", 0.0, 0.5, 0.2094], ["Ga", 0.1667, 0.8333, 0.2094], ["Ga", 0.0, 0.0, 0.2094], ["Ga", 0.1667, 0.3333, 0.2094], ["Ga", 0.3333, 0.6667, 0.2094], ["Ga", 0.3333, 0.1667, 0.2094], ["Ga", 0.5, 0.5, 0.2094], ["Ga", 0.6667, 0.8333, 0.2094], ["Ga", 0.5, 0.0, 0.2094], ["Ga", 0.6667, 0.3333, 0.2094], ["Ga", 0.8333, 0.6667, 0.2094], ["Ga", 0.8333, 0.1667, 0.2094], ["N", 0.1667, 0.6667, 0.2223], ["N", 0.3333, 1.0, 0.2223], ["N", 0.1667, 0.1667, 0.2223], ["N", 0.3333, 0.5, 0.2223], ["N", 0.5, 0.8333, 0.2223], ["N", 0.5, 0.3333, 0.2223], ["N", 0.6667, 0.6667, 0.2223], ["N", 0.8333, 1.0, 0.2223], ["N", 0.6667, 0.1667, 0.2223], ["N", 0.8333, 0.5, 0.2223], ["N", 0.0, 0.8333, 0.2223], ["N", 1.0, 0.3333, 0.2223], ["H", 0.3333, 1.0, 0.2429], ["H", 0.1667, 0.1667, 0.2429], ["H", 0.3333, 0.5, 0.2429], ["H", 0.5, 0.8333, 0.2429], ["H", 0.6667, 0.6667, 0.2429], ["H", 0.6667, 0.1667, 0.2429], ["H", 0.8333, 0.5, 0.2429], ["H", 0.0, 0.8333, 0.2429], ["H", 1.0, 0.3333, 0.2429], ["O", 0.2336, 0.1945, 0.7171], ["O", 0.6539, 0.8295, 0.7605], ["O", 0.7717, 0.6104, 0.6899], ["O", 0.2149, 0.529, 0.9174], ["Ge", 0.6847, 0.787, 0.9314], ["O", 0.0183, 0.5536, 0.5974], ["O", 0.4009, 0.7397, 0.7376], ["O", 0.1472, 0.2991, 0.7693], ["N", 0.1521, 0.3816, 0.6887], ["O", 0.5941, 0.7071, 0.8171], ["O", 0.8819, 0.2915, 0.8666], ["Ge", 0.9767, 0.2198, 0.8529], ["Ge", 0.2963, 0.6782, 0.6549], ["O", 0.2166, 0.2296, 0.9136], ["Ge", 0.1473, 0.3636, 0.6508], ["N", 0.2617, 0.6759, 0.6914], ["Ge", 0.2238, 0.2007, 0.8799], ["Ge", 0.3987, 0.1367, 0.7764], ["O", 0.0582, 0.7735, 0.7051], ["Ge", 0.9011, 0.0895, 0.9418], ["O", 0.3918, 0.5819, 0.7801], ["Ge", 0.3576, 0.5227, 0.6124], ["O", 0.4954, 0.0864, 0.7562], ["O", 0.9873, 0.2804, 0.818], ["Ge", 0.8633, 0.6733, 0.9012], ["O", 0.8335, 0.367, 0.6395], ["O", 0.9326, 0.609, 0.7894], ["O", 0.9718, 0.6733, 0.6452], ["N", 0.008, 0.8544, 0.8212], ["O", 0.7515, 0.5776, 0.8303], ["O", 0.7835, 0.6024, 0.6046], ["O", 0.5667, 0.5447, 0.8691], ["O", 0.9855, 0.0429, 0.6026], ["O", 0.9032, 0.0363, 0.8519], ["N", 0.0275, 0.0481, 0.958], ["O", 0.5307, 0.3591, 0.9153], ["O", 0.6103, 0.4015, 0.6504], ["Ge", 0.3607, 0.6851, 0.9299], ["Ge", 0.5827, 0.4026, 0.8825], ["O", 0.0236, 0.5073, 0.9595], ["O", 0.805, 0.9548, 0.9174], ["Ge", 0.6166, 0.6087, 0.6833], ["O", 0.9501, 0.0343, 0.7937], ["O", 0.9673, 0.5545, 0.8427], ["Ge", 0.5768, 0.8265, 0.7284], ["N", 0.7231, 0.6461, 0.9227], ["O", 0.3338, 0.9649, 0.7114], ["O", 0.6181, 0.739, 0.7044], ["O", 0.1883, 0.3721, 0.6068], ["Ge", 0.6187, 0.4762, 0.9432], ["Ge", 0.9838, 0.93, 0.8531], ["O", 0.3461, 0.6847, 0.9641], ["O", 0.7032, 0.8356, 0.9646], ["O", 0.3729, 0.1308, 0.6627], ["O", 0.8114, 0.138, 0.9639], ["Ge", 0.8382, 0.6442, 0.7649], ["Ge", 0.8259, 0.4125, 0.8591], ["Ge", 0.2614, 0.1423, 0.6391], ["Ge", 0.0973, 0.4046, 0.94], ["Ge", 0.2003, 0.1234, 0.9426], ["Ge", 0.9658, 0.526, 0.6299], ["Ge", 0.4871, 0.2664, 0.8341], ["O", 0.8928, 0.7787, 0.8727], ["O", 0.9818, 0.218, 0.6475], ["O", 0.0166, 0.6904, 0.9156], ["Ge", 0.2946, 0.3557, 0.6989], ["O", 0.3149, 0.1693, 0.6061], ["O", 0.9799, 0.2531, 0.9224], ["O", 0.4733, 0.4436, 0.6909], ["O", 0.6345, 0.2954, 0.5994], ["Ge", 0.5522, 0.2385, 0.666], ["O", 0.8451, 0.5509, 0.7382], ["O", 0.3386, 0.4389, 0.7339], ["N", 0.6346, 0.313, 0.8562], ["O", 0.1477, 0.0307, 0.8673], ["O", 0.445, 0.1342, 0.8108], ["Ge", 0.2619, 0.2422, 0.7513], ["Ge", 0.0278, 0.2083, 0.7923], ["Ge", 0.9265, 0.6614, 0.8221], ["O", 0.469, 0.0097, 0.9619], ["O", 0.3453, 0.667, 0.6015], ["Ge", 0.5912, 0.568, 0.8342], ["O", 0.9389, 0.8271, 0.7615], ["Ge", 0.3245, 0.9296, 0.9417], ["O", 0.6656, 0.5907, 0.774], ["O", 0.6137, 0.1402, 0.6493], ["O", 0.1176, 0.528, 0.6451], ["O", 0.433, 0.3004, 0.7636], ["Ge", 0.5766, 0.682, 0.7814], ["O", 0.5546, 0.0064, 0.6029], ["O", 0.2468, 0.273, 0.6571], ["O", 0.5192, 0.72, 0.9162], ["O", 0.9534, 0.4831, 0.696], ["O", 0.4681, 0.8098, 0.6489], ["N", 0.4888, 0.4841, 0.6032], ["Ge", 0.2244, 0.8183, 0.6931], ["O", 0.7416, 0.9825, 0.6406], ["Ge", 0.5087, 0.0712, 0.7203], ["O", 0.3315, 0.8186, 0.9177], ["Ge", 0.5842, 0.8862, 0.6221], ["O", 0.6323, 0.6521, 0.6492], ["Ge", 0.7057, 0.2222, 0.6199], ["O", 0.1826, 0.851, 0.6032], ["O", 0.1513, 0.2892, 0.862], ["Ge", 0.019, 0.6641, 0.9502], ["O", 0.2424, 0.8298, 0.6563], ["O", 0.6844, 0.3877, 0.9615], ["O", 0.7918, 0.4956, 0.8879], ["O", 0.3382, 0.2001, 0.9648], ["O", 0.3947, 0.2584, 0.8664], ["Ge", 0.0435, 0.9394, 0.7868], ["Ge", 0.6352, 0.5311, 0.6253], ["O", 0.8292, 0.1843, 0.6017], ["Ge", 0.9068, 0.6069, 0.7054], ["O", 0.6141, 0.9929, 0.7183], ["Ge", 0.8939, 0.0918, 0.6234], ["O", 0.1748, 0.3578, 0.9644], ["O", 0.1729, 0.8127, 0.9638], ["O", 0.5153, 0.5196, 0.9623], ["O", 0.2453, 0.01, 0.9248], ["O", 0.4754, 0.4039, 0.819], ["O", 0.137, 0.5182, 0.7405], ["O", 0.638, 0.7989, 0.6004], ["N", 0.2097, 0.0748, 0.7739], ["O", 0.583, 0.2256, 0.7013], ["Ge", 0.112, 0.8343, 0.6344], ["O", 0.1062, 0.9799, 0.6457], ["Ge", 0.3097, 0.567, 0.7488], ["Ge", 0.12, 0.509, 0.7042], ["O", 0.8857, 0.6716, 0.9657], ["O", 0.334, 0.5319, 0.6482]]}, "definitions": "The barrier for holes is the channel's valence edge less the insulator's, and that for electrons is the insulator's conduction edge less the channel's. By our own rule, the glass's valence edge passes over one filled level for every 20 anions, which in oxides usually puts it 0.2 to 0.7 eV under the highest, and with nitrogen can put it further. Its conduction edge passes over up to as many empty levels that are spread over fewer than ten atoms.", "run_times": ["r²SCAN and HSE06 on the channel's crystal (4 atoms): 11 s on 16 vCPUs (Intel Xeon).", "melt, quench and vibrations of the glass with PET-MAD, 6 runs (116 atoms): 1,190 to 2,680 s each on 4 vCPUs (AMD EPYC, Intel Xeon).", "r²SCAN relaxation of the glass in the DFT code, 6 runs (116 atoms): 173 to 667 s each on 16 vCPUs (AMD EPYC).", "levels of the glass in the DFT code, once with HSE06 and twice with dielectric-dependent PBE0, 6 runs (116 atoms): 464 to 934 s each on 16 vCPUs (AMD EPYC).", "melt and quench of the insulator on the channel with PET-MAD, 10 runs (299 atoms): 878 to 6,453 s each on 16 vCPUs (AMD EPYC, Intel Xeon).", "r²SCAN relaxation of the stack in the DFT code, 10 runs (389 atoms): 375 to 1,985 s each on 16 vCPUs (AMD EPYC, Intel Xeon)."]}